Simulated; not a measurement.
{"title": "On fluorinated bixbyite In₂O₃(111), with 3.4 F per nm², AlCl(CH₃)₂ hands one Cl to one In atom, and leaves with one of the surface's halogen atoms", "sort": "barrier of a ligand exchange", "process": "A model of a step in thermal atomic layer etching. Materials and reagents are varied systematically, so this pair needn't be a known or workable etch.", "equation": "F* + AlCl(CH₃)₂ → Cl* + AlF(CH₃)₂", "notation": "A star marks what is bound to the surface. Each gas is the one written molecule, though some would condense or form dimers, as those of Al and Ga do strongly.", "surface": "fluorinated bixbyite In₂O₃(111), with 3.4 F per nm². The reacting atom is one of the top In atoms, chosen for its bonds to F. It starts with 3 O and 3 F as neighbours, of which no F is terminal. Only paths that hand the ligand to that atom were searched.", "series": [{"series": "On fluorides and fluorinated surfaces, AlCl(CH₃)₂ hands one Cl to a metal atom, and leaves with one of the surface's halogen atoms", "what_changes": "the surface", "here": "fluorinated bixbyite In₂O₃(111), with 3.4 F per nm²"}, {"series": "On fluorinated bixbyite In₂O₃(111), with 3.4 F per nm², a reagent hands one Cl to one In atom, and leaves with one of the surface's halogen atoms", "what_changes": "the reagent", "here": "AlCl(CH₃)₂"}, {"series": "On fluorinated bixbyite In₂O₃(111), with 3.4 F per nm², a compound of Al hands one Cl to one In atom, and leaves with one of the surface's halogen atoms", "what_changes": "the ligands that stay", "here": "AlCl(CH₃)₂"}, {"series": "On fluorinated bixbyite In₂O₃(111), with 3.4 F per nm², Al(CH₃)₂L hands one L to one In atom, and leaves with one of the surface's halogen atoms", "what_changes": "the ligand L", "here": "Cl"}, {"series": "On fluorinated bixbyite In₂O₃(111), with 3.4 F per nm², AlCl(CH₃)₂ hands one Cl after another to one In atom", "what_changes": "the number that the atom has already", "here": 0}], "method": {"slab": "The slab was cut from the bulk crystal, with 3 trilayers, of which the lowest is held. Some of the top layer's O were each exchanged for two F, at places that were sought with the learned potential PET-MAD and ranked in r²SCAN+rVV10. Its back has the same ending, which is held too. For this record DFT relaxed all but the 43 held atoms of the slab's 126 (In₄₈O₆₆F₁₂), in a periodic cell of 14.32 by 14.32 Å at 120° (1.78 nm²) that is 27.5 Å high.", "dft": "Plane-wave PAW DFT, with a cutoff of 570 eV (around which the plane waves fade out), a 2×2 mesh of k-points shifted from Γ by 0.5 and 0.5 of a step, Gaussian smearing of 0.02 eV and a dipole correction. Each gas is one molecule in a box, at the same cutoff. Structures were converged on r²SCAN+rVV10's own forces, to 0.03 eV/Å unless a doubt says otherwise, by our optimiser, in which a learned potential only chooses the next point. Each energy is then a single point with a search for lower electronic states, magnetic ones included. The values in HSE06-D3(BJ), rev-vdW-DF2, RPBE and ωB97M-V are such single points on r²SCAN+rVV10's structures, and not those methods' own minima or saddles. RPBE has no dispersion term, so can put a state that dispersion binds, as it does a large adsorbed molecule, far too high.", "search": "Paths were searched with the potential PET-MAD (PET-MAD-S 1.6, learned from r²SCAN without spin), with D3(BJ) added. From 12 choices of reacting atoms it relaxed 201 poses with the bonds half made, tried to climb from 36 of them to saddles, and drove the bonds from 20 other starts, and found 15 paths, repeats included. The choices were of these sorts: Al goes to a bridging F of the same In atom; Al goes to a bridging F that isn't bonded to that In atom. 3 of the lowest paths were then tried in the DFT run that was kept. The record gives one that runs downhill from the gas if there is one, and otherwise the lowest, preferring those without side reactions. Each saddle has a negative curvature in DFT, and was followed down on both sides. A lower path, or another reaction altogether, may exist. Any barrier between the gas and the path's start wasn't searched for in DFT. Where a path's products lie above its saddle, it was ranked mostly by their energy in the potential. The potential also searched for deeper bound states, from about 30 starts in which the ligand had already passed.", "zero_point_terms": "They are harmonic, from the vibrations of 20 atoms at and around the reacting bonds, with all the others held. None is given for a value whose free molecule isn't wholly among those atoms.", "warnings": "The optimiser's points go through the program's interface for dynamics, which can warn of a trajectory's energy whenever the search jumps to an unrelated structure. A real change of electronic state at a given structure shows against its single point, and is then listed as a doubt."}, "known_errors": ["This sort missed our check against the temperatures at which chlorosilanes begin to exchange Cl for F on fluoride powders, which tests only an order. Over 14 cases, the path's highest point over the free reagent in r²SCAN+rVV10 put 16 of 22 like pairs (73%) in the measured order, where the mark was 75% and chance gives 50%. No other reagent or sort of surface was tested. Si(CH₃)₄, which doesn't react, lay above SiCl₄ on 5 of the 5 fluorides that have both values, where the mark was 5 of 6. No single step's measured barrier was found.", "A search with twice the effort and another seed led DFT to a highest saddle or a product over 0.1 eV lower in 8 of 28 repeated cases (by up to 1.19 eV), and to another sort of outcome in 3. On bare oxides alone, it found a lower one in 4 of 7. A finer k-mesh changed 14 cases' energies by 0.003 eV on average (0.4% of their mean size), and by at most 0.01.", "Molecules and crystals passed our check of the changes between like cases, against measured or tabulated enthalpies, which include the vibrations that these energies lack. r²SCAN+rVV10's mean errors, with their shares of the enthalpies' mean size, were 0.17 eV (5%) for 19 sublimations of halides, 0.10 eV (9%) for 13 gaseous dimers and adducts, 0.31 eV (33%) for 9 gas reactions that each exchange two to four F for Cl (half of it from InF₃ alone) and 0.33 eV (35%) for 4 reactions that form gaseous acetylacetonates. In the first two groups its values mostly lie above the enthalpies. On r²SCAN+rVV10's structures the four shares were 4, 8, 50 and 52% in HSE06-D3(BJ); 11, 10, 39 and 46% in rev-vdW-DF2; 43, 42, 41 and 53% in RPBE; 4, 5, 35 and 24% in ωB97M-V.", "Energies are electronic ones, extrapolated to no smearing, with no zero-point, thermal or entropy terms and no spin–orbit coupling. They hold for this slab and coverage, and the slab's size wasn't varied for this case."], "doubts": ["Some of these results are doubtful; see the notes after them."], "reacting_bonds": {"site_and_mechanism": "Al goes to a bridging F of the same In atom", "bonds_to_form": ["Cl128–In102", "Al127–F121"], "bonds_to_break": ["Al127–Cl128"], "bonds_free_to_break_or_stay": ["F121–In100", "F121–In102", "F121–In109"]}, "outcome": "One saddle was found on the path. This path's largest rise is from the path's end to the products apart. Off this path, a larger rise is the leaving molecule's desorption (with any later settling of the surface), after the exchange, from the most strongly bound state that a separate search found.", "values": [{"quantity": "barrier", "definition": "The energy of the saddle less that of the adsorbed complex. The path itself starts 1.13 eV above the latter, and no barrier between those two was calculated.", "eV": {"r²SCAN+rVV10": 1.34, "HSE06-D3(BJ)": 1.37, "rev-vdW-DF2": 1.24, "RPBE": 1.29, "ωB97M-V": 1.3}, "agreement": "The slab's 4 methods with dispersion span 0.13 eV, or 10% of r²SCAN+rVV10's value.", "zero_point_term_to_add_eV": {"r²SCAN+rVV10": -0.01}}, {"quantity": "saddle's energy from the gas", "definition": "The energy of the saddle less that of the reactants apart. It's negative where the saddle lies below the gas's level.", "eV": {"r²SCAN+rVV10": -1.05, "HSE06-D3(BJ)": -1.12, "rev-vdW-DF2": -0.81, "RPBE": 0.12, "ωB97M-V": -1.08}, "agreement": "The slab's 4 methods with dispersion agree on the sign, and span 0.31 eV, or 30% of r²SCAN+rVV10's value. RPBE, without dispersion, has the opposite sign to r²SCAN+rVV10."}, {"quantity": "reverse barrier", "definition": "The energy of the saddle less that of the path's end.", "eV": {"r²SCAN+rVV10": 1.83, "HSE06-D3(BJ)": 1.87, "rev-vdW-DF2": 1.59, "RPBE": 1.38, "ωB97M-V": 1.79}, "agreement": "The slab's 4 methods with dispersion span 0.28 eV, or 15% of r²SCAN+rVV10's value.", "zero_point_term_to_add_eV": {"r²SCAN+rVV10": -0.03}}, {"quantity": "largest rise", "definition": "Each method's own largest rise from one state to a later one, between the reactants and the products, among the path's states that it calculated. In r²SCAN+rVV10 it's from the path's end to the products apart.", "eV": {"r²SCAN+rVV10": 2.28, "HSE06-D3(BJ)": 2.28, "rev-vdW-DF2": 1.79, "RPBE": 1.29, "ωB97M-V": 2.23}, "agreement": "The slab's 4 methods with dispersion span 0.49 eV, or 21% of r²SCAN+rVV10's value."}, {"quantity": "adsorption energy", "definition": "The energy of the adsorbed complex less that of the reactants apart. It's negative where the gas binds. That state is a chemically bound adduct, with Al127–F125 formed. Only places near the reacting sites were searched.", "eV": {"r²SCAN+rVV10": -2.39, "HSE06-D3(BJ)": -2.49, "rev-vdW-DF2": -2.05, "RPBE": -1.17, "ωB97M-V": -2.38}, "agreement": "The slab's 4 methods with dispersion agree on the sign, and span 0.44 eV, or 18% of r²SCAN+rVV10's value. RPBE, without dispersion, has the same sign as r²SCAN+rVV10."}, {"quantity": "reaction energy", "definition": "The energy of the products apart less that of the reactants apart. It's negative where the step releases energy. The surface after was relaxed from this path's end, and may not be in its lowest form.", "eV": {"r²SCAN+rVV10": -0.6, "HSE06-D3(BJ)": -0.72, "rev-vdW-DF2": -0.61, "RPBE": -0.39, "ωB97M-V": -0.64}, "agreement": "The slab's 4 methods with dispersion agree on the sign, and span 0.12 eV, or 20% of r²SCAN+rVV10's value. RPBE, without dispersion, has the same sign as r²SCAN+rVV10."}, {"quantity": "reaction energy before anything leaves", "definition": "The energy of the path's end less that of the reactants apart.", "eV": {"r²SCAN+rVV10": -2.88, "HSE06-D3(BJ)": -3.0, "rev-vdW-DF2": -2.4, "RPBE": -1.26, "ωB97M-V": -2.87}, "agreement": "The slab's 4 methods with dispersion agree on the sign, and span 0.60 eV, or 21% of r²SCAN+rVV10's value. RPBE, without dispersion, has the same sign as r²SCAN+rVV10."}, {"quantity": "desorption energy of what leaves", "definition": "The energy of the products apart less that of the path's end. It includes the surface's relaxation afterwards, and no barrier to it was searched for.", "eV": {"r²SCAN+rVV10": 2.28, "HSE06-D3(BJ)": 2.28, "rev-vdW-DF2": 1.79, "RPBE": 0.87, "ωB97M-V": 2.23}, "agreement": "The slab's 4 methods with dispersion agree on the sign, and span 0.49 eV, or 21% of r²SCAN+rVV10's value. RPBE, without dispersion, has the same sign as r²SCAN+rVV10."}, {"quantity": "energy of the deepest bound state that a separate search found", "definition": "From the reactants apart. The potential proposed it, and DFT relaxed it. The way into it wasn't calculated. In it the exchange is done, and the molecule that is to leave is still adsorbed. It has the bonds In97–F122 2.18, In101–Cl128 2.92, In102–Cl128 2.61, In111–Cl128 2.60, F122–Al127 1.76, F126–Al127 1.77, Al127–C129 1.94 and Al127–C133 1.98 Å.", "eV": {"r²SCAN+rVV10": -3.0, "HSE06-D3(BJ)": -3.13, "rev-vdW-DF2": -2.51, "RPBE": -1.38, "ωB97M-V": -2.99}, "agreement": "The slab's 4 methods with dispersion agree on the sign, and span 0.62 eV, or 21% of r²SCAN+rVV10's value. RPBE, without dispersion, has the same sign as r²SCAN+rVV10."}, {"quantity": "rise from that state", "definition": "The energy of the leaving gas and the surface after the step, less that state's. It is the leaving molecule's desorption (with any later settling of the surface), after the exchange, from the most strongly bound state that a separate search found. It matters only if the molecule reaches that state. The other values count from the path's own states.", "eV": {"r²SCAN+rVV10": 2.4, "HSE06-D3(BJ)": 2.41, "rev-vdW-DF2": 1.91, "RPBE": 0.99, "ωB97M-V": 2.34}, "agreement": "The slab's 4 methods with dispersion span 0.50 eV, or 21% of r²SCAN+rVV10's value."}], "notes": ["The potential also found a route to the products apart with no saddle, whose top it puts at -0.8 eV, so the gas may be able to leave without crossing this one.", "The bond Al127–F121 is already made at the path's start, so the reagent is chemically bound there, and any barrier to that bond's forming is unknown.", "The first search's path had its top at -1.05 eV from the reactants apart in r²SCAN+rVV10, and a saddle at which none of the step's bonds was clearly changing. So the search was repeated from another seed. That gave a path whose saddles and end reach -1.05 eV, and whose reaction energy is -0.60 eV. It may have had no saddle, or a higher start. It was less sound or not clearly better, so this record gives the first. The first's reaction energy is -0.60 eV.", "No rate is given, since the barrier or the vibrations that were calculated don't support one."], "states": {"about": "All of these are r²SCAN+rVV10's, unless a key names another method. An atom's number is its place in the cell, and a bonded neighbour is any atom within about 1.3 times the sum of the covalent radii, which at a saddle can be a mere contact. Energies count from the surface before the step, with any arriving gas far away. An imaginary wavenumber is from DFT's curvature along a direction that the optimiser's model gave, so its size is a lower limit. A slab's gap and edges are those of the whole thin slab at its k-points, surface states and underside included, so they aren't the material's own. Those points omit Γ, so they can overstate even the slab's gap, and serve only to compare states. Where a molecule has no bound empty level, its LUMO is a state of its box. The dipole is the whole cell's, and is positive where its positive end is on top.", "in_order": [{"state": "the surface before the step", "is": "a minimum", "lengths_Å": {"F121–In100": 2.44, "F121–In102": 2.22, "F121–In109": 2.29}, "bonded_neighbours_Å": {"In100": "O118 2.11, O112 2.12, O77 2.21, O90 2.22, O86 2.25, F121 2.44", "In102": "O85 2.11, O86 2.11, O84 2.11, F122 2.22, F123 2.22, F121 2.22", "In109": "O87 2.08, O90 2.14, O119 2.15, O84 2.28, F125 2.20, F121 2.29", "F121": "In102 2.22, In109 2.29, In100 2.44"}, "bader_charges_e": {"In100": 1.95, "In102": 2.03, "In109": 2.01, "F121": -0.78}, "gap_eV": {"r²SCAN+rVV10": 1.99, "HSE06-D3(BJ)": 2.96}, "band_edges_from_the_vacuum_eV": {"r²SCAN+rVV10": {"highest_filled": -7.25, "lowest_empty": -5.26}, "HSE06-D3(BJ)": {"highest_filled": -7.94, "lowest_empty": -4.98}}, "dipole_e_Å": 0.04}, {"state": "the arriving gas", "is": "a molecule of AlC₂H₆Cl", "lengths_Å": {"Al127–Cl128": 2.11}, "bonded_neighbours_Å": {"Al127": "C133 1.94, C129 1.94, Cl128 2.11", "Cl128": "Al127 2.11"}, "bader_charges_e": {"Al127": 2.36, "Cl128": -0.85}, "homo_lumo_gap_eV": {"r²SCAN+rVV10": 5.82, "HSE06-D3(BJ)": 6.49}}, {"state": "the adsorbed complex", "is": "a minimum off the path, the lowest that was found with the gas whole, which may lie at another site", "energy_eV": -2.39, "lengths_Å": {"Al127–Cl128": 2.37, "Al127–F125": 1.76, "Cl128–In109": 2.74}, "bonded_neighbours_Å": {"In109": "O87 2.09, O90 2.12, O119 2.14, O84 2.20, F121 2.26, Cl128 2.74", "F125": "Al127 1.76, In96 2.20", "Al127": "F125 1.76, C129 1.94, C133 1.94, Cl128 2.37", "Cl128": "Al127 2.37, In109 2.74, In105 2.90"}, "bader_charges_e": {"In109": 1.95, "F125": -0.88, "Al127": 2.43, "Cl128": -0.77, "sum over the atoms from the gas": 0.14}, "gap_eV": {"r²SCAN+rVV10": 1.5, "HSE06-D3(BJ)": 2.38}, "dipole_e_Å": 0.01, "other_bonds_since_the_reactants": "In96–F125, In105–Cl128, In109–Cl128 and F125–Al127 formed, and In105–F125 and In109–F125 parted"}, {"state": "the path's start", "is": "a minimum", "energy_eV": -1.26, "lengths_Å": {"Cl128–In102": 2.66, "Al127–F121": 1.74, "Al127–Cl128": 2.39, "F121–In100": 4.5, "F121–In102": 4.17, "F121–In109": 2.18}, "other_bonds_since_the_reactants": "In100–Cl128 formed"}, {"state": "the saddle", "is": "a saddle", "energy_eV": -1.05, "lengths_Å": {"Cl128–In102": 2.59, "Al127–F121": 1.7, "Al127–Cl128": 3.14, "F121–In100": 4.8, "F121–In102": 4.56, "F121–In109": 2.31}, "angles_deg": {"Al127–Cl128–In102": 146, "F121–In102–Cl128": 35, "Cl128–Al127–F121": 64, "In100–F121–Al127": 84, "In102–F121–Al127": 114, "In109–F121–Al127": 128}, "imaginary_wavenumber_per_cm": 54, "bonded_neighbours_Å": {"In100": "O118 2.10, O112 2.11, O77 2.19, O90 2.24, O86 2.27, Cl128 2.72", "In102": "O85 2.09, O84 2.11, O86 2.12, F123 2.24, F122 2.24, Cl128 2.59", "In109": "O87 2.07, O119 2.15, O90 2.15, O84 2.32, F121 2.31, F125 2.38, Cl128 2.92", "F121": "Al127 1.70, In109 2.31", "Al127": "F121 1.70, C129 1.93, C133 1.94", "Cl128": "In102 2.59, In100 2.72, In109 2.92"}, "bader_charges_e": {"In100": 1.92, "In102": 1.96, "In109": 1.99, "F121": -0.88, "Al127": 2.41, "Cl128": -0.66}, "gap_eV": {"r²SCAN+rVV10": 2.01, "HSE06-D3(BJ)": 2.98}, "dipole_e_Å": 0.43}, {"state": "the path's end", "is": "a minimum", "energy_eV": -2.88, "lengths_Å": {"Cl128–In102": 2.52, "Al127–F121": 1.76, "Al127–Cl128": 4.35, "F121–In100": 4.01, "F121–In102": 4.88, "F121–In109": 2.18}, "bonded_neighbours_Å": {"In100": "O112 2.10, O118 2.10, O77 2.20, O90 2.23, O86 2.26, Cl128 2.83", "In102": "O85 2.08, O84 2.12, O86 2.12, F122 2.24, F123 2.26, Cl128 2.52", "In109": "O87 2.08, O90 2.14, O119 2.14, O84 2.20, F121 2.18, Cl128 2.73", "F121": "Al127 1.76, In109 2.18", "Al127": "F125 1.75, F121 1.76, C129 1.94, C133 1.98", "Cl128": "In102 2.52, In109 2.73, In100 2.83"}, "bader_charges_e": {"In100": 1.92, "In102": 1.96, "In109": 1.97, "F121": -0.88, "Al127": 2.48, "Cl128": -0.61}, "gap_eV": {"r²SCAN+rVV10": 1.56, "HSE06-D3(BJ)": 2.43}, "dipole_e_Å": -0.04, "other_bonds_since_the_reactants": "In100–Cl128, In109–Cl128 and F125–Al127 formed, and In109–F125 parted"}, {"state": "the surface after the step", "is": "a minimum", "lengths_Å": {"Cl128–In102": 2.62}, "bonded_neighbours_Å": {"In100": "O118 2.10, O112 2.11, O77 2.19, O90 2.24, O86 2.26, Cl128 2.84", "In102": "O85 2.09, O84 2.11, O86 2.11, F123 2.23, F122 2.23, Cl128 2.62", "In109": "O87 2.07, O119 2.15, O90 2.15, O84 2.30, F125 2.22, Cl128 2.63", "Cl128": "In102 2.62, In109 2.63, In100 2.84"}, "bader_charges_e": {"In100": 1.92, "In102": 1.97, "In109": 1.96, "Cl128": -0.62}, "gap_eV": {"r²SCAN+rVV10": 2.01, "HSE06-D3(BJ)": 2.97}, "band_edges_from_the_vacuum_eV": {"r²SCAN+rVV10": {"highest_filled": -7.27, "lowest_empty": -5.26}, "HSE06-D3(BJ)": {"highest_filled": -7.96, "lowest_empty": -4.98}}, "dipole_e_Å": 0.03, "other_bonds_since_the_reactants": "In100–Cl128 and In109–Cl128 formed"}, {"state": "the leaving gas", "is": "a molecule of AlC₂H₆F", "lengths_Å": {"Al127–F121": 1.66}, "bonded_neighbours_Å": {"F121": "Al127 1.66", "Al127": "F121 1.66, C133 1.94, C129 1.94"}, "bader_charges_e": {"F121": -0.89, "Al127": 2.41}, "homo_lumo_gap_eV": {"r²SCAN+rVV10": 6.15, "HSE06-D3(BJ)": 6.68}}]}, "structures": {"about": "Positions in Å of the reacting groups and the atoms that hold them, with the vacuum along +z. The minima and saddles are r²SCAN+rVV10's. The slab is periodic in its plane, so two bonded atoms may be printed a cell apart.", "the path's start": "O77 -1.91 3.39 10.95; O84 1.62 1.00 12.42; O85 0.02 -1.95 12.27; O86 -1.67 0.94 12.31; O87 3.37 4.12 12.47; O90 0.26 3.84 12.65; In100 -1.77 3.07 13.10; In102 -0.02 -0.07 13.18; In109 2.02 2.98 13.53; O112 -2.03 5.07 13.74; O118 -3.49 2.25 13.97; O119 3.80 1.84 13.89; F121 1.90 2.65 15.68; F122 -1.72 -1.07 14.27; F123 1.58 -1.05 14.35; F125 2.24 5.01 14.60; Al127 0.57 2.81 16.79; Cl128 -0.68 1.58 15.16; C129 0.74 1.61 18.30; H130 1.27 2.08 19.13; H131 -0.24 1.31 18.68; H132 1.28 0.70 18.03; C133 -0.20 4.60 16.74; H134 0.58 5.32 16.46; H135 -1.02 4.69 16.02; H136 -0.61 4.90 17.71", "the saddle": "O77 -1.92 3.39 10.94; O84 1.63 0.99 12.37; O85 0.01 -1.94 12.28; O86 -1.68 0.94 12.30; O87 3.34 4.11 12.51; O90 0.28 3.88 12.60; In100 -1.75 3.06 13.10; In102 -0.02 -0.05 13.17; In109 1.98 2.96 13.56; O112 -2.03 5.06 13.73; O118 -3.47 2.25 13.99; O119 3.76 1.82 13.92; F121 2.18 2.89 15.86; F122 -1.71 -1.01 14.29; F123 1.61 -1.05 14.34; F125 2.21 5.07 14.62; Al127 1.20 3.65 17.01; Cl128 -0.28 1.77 14.99; C129 1.60 3.02 18.80; H130 2.26 3.72 19.31; H131 0.70 2.94 19.41; H132 2.09 2.05 18.79; C133 -0.05 5.07 16.57; H134 0.52 5.99 16.38; H135 -0.66 4.86 15.69; H136 -0.74 5.27 17.40", "the path's end": "O77 -1.94 3.39 10.92; O84 1.63 0.93 12.30; O85 0.03 -1.94 12.26; O86 -1.67 0.95 12.29; O87 3.27 4.19 12.66; O90 0.25 3.88 12.53; In100 -1.75 3.06 13.09; In102 -0.02 -0.07 13.16; In109 1.89 2.82 13.40; O112 -2.02 5.05 13.72; O118 -3.46 2.24 13.99; O119 3.69 1.81 13.94; F121 1.55 4.11 15.13; F122 -1.71 -1.02 14.28; F123 1.65 -1.05 14.30; F125 3.10 6.10 15.42; Al127 1.68 5.48 16.22; Cl128 -0.08 1.72 14.93; C129 2.05 4.91 18.04; H130 2.31 5.76 18.68; H131 1.19 4.42 18.50; H132 2.89 4.21 18.08; C133 0.15 6.69 15.84; H134 0.36 7.47 15.10; H135 -0.79 6.18 15.59; H136 -0.09 7.24 16.76", "the deeper bound state": "O77 12.41 3.40 10.92; O84 15.99 0.99 12.27; O85 14.31 -1.91 12.32; O86 12.73 0.97 12.27; O87 17.65 4.09 12.45; O90 14.60 3.96 12.50; In97 9.26 -3.30 13.05; In100 12.66 3.11 13.08; In101 12.55 -3.06 13.08; In102 14.38 0.02 13.18; In109 16.22 2.95 13.45; In111 10.97 0.25 13.28; O112 12.32 5.08 13.76; O118 10.91 2.29 13.92; O119 17.98 1.86 13.99; F121 14.40 1.95 14.31; F122 9.26 -2.67 15.13; F123 16.00 -0.96 14.32; F125 16.51 4.77 14.64; F126 7.94 -0.42 15.25; Al127 8.02 -1.94 16.15; Cl128 12.65 -0.83 14.95; C129 8.70 -1.57 17.93; H130 7.98 -1.00 18.53; H131 8.92 -2.49 18.48; H132 9.62 -0.99 17.90; C133 6.40 -3.03 15.82; H134 6.58 -3.70 14.96; H135 6.12 -3.69 16.64; H136 5.52 -2.40 15.62"}, "notes_on_the_results": {"doubts": ["The path's start lies 1.13 eV above the adsorbed complex. No path up to it was converged, so a higher saddle may lie there.", "The highest saddle lies 0.7 eV above the top of the potential's best path. Either the potential is that far off here, or DFT has lost a lower route.", "At the saddle none of the step's own bonds is clearly forming or breaking: each is either well beyond a bond's length or little changed by the unstable mode, in which H132 moves most. So it's either a very loose saddle or that of another motion on the way, such as a group's turning. Values that rest on it are this path's, and a better path may lie lower."]}, "run_times": ["search for a molecule's low forms with the learned potential OrbMol-v2, 2 runs (10 atoms): 18 to 21 s each on 8 vCPUs (AMD EPYC).", "search for the step's paths with the learned potential PET-MAD and D3(BJ), 2 runs (136 atoms): 8,807 to 15,881 s each on 16 vCPUs (AMD EPYC).", "r²SCAN+rVV10 relaxation, with the learned potential PET-MAD choosing the steps, 17 runs (126 to 136 atoms): 103 to 1,277 s each on 16 vCPUs (AMD EPYC, Intel Xeon).", "r²SCAN+rVV10 single point, with a search for lower electronic states, 23 runs (126 to 136 atoms): 194 to 572 s each on 16 vCPUs (AMD EPYC, Intel Xeon, Intel Xeon 6975P-C).", "r²SCAN+rVV10 relaxation of a molecule in the DFT code, with the learned potential PET-MAD choosing the steps, 4 runs (10 atoms): 19 to 123 s each on 8 vCPUs (AMD EPYC, Intel Xeon).", "r²SCAN+rVV10 single point of a molecule in the DFT code, with a search for lower electronic states, 6 runs (10 atoms): 26 to 137 s each on 8 vCPUs (AMD EPYC, Intel Xeon).", "r²SCAN+rVV10 search for saddles and their ends in the DFT code, with the learned potential PET-MAD choosing the steps, 2 runs (136 atoms): 12,010 to 27,983 s each on 16 vCPUs (AMD EPYC, Intel Xeon).", "rev-vdW-DF2 single point of a molecule in the DFT code, with a search for lower electronic states, 5 runs (10 atoms): 18 to 58 s each on 8 vCPUs (AMD EPYC, Intel Xeon).", "RPBE single point of a molecule in the DFT code, with a search for lower electronic states, 5 runs (10 atoms): 11 to 66 s each on 8 vCPUs (AMD EPYC, Intel Xeon).", "HSE06-D3(BJ) single point of a molecule in the DFT code, with a search for lower electronic states, 5 runs (10 atoms): 25 to 142 s each on 8 vCPUs (AMD EPYC, Intel Xeon).", "ωB97M-V single point of a molecule in the DFT code, with a search for lower electronic states, 3 runs (10 atoms): 50 to 171 s each on 8 vCPUs (AMD EPYC, Intel Xeon).", "rev-vdW-DF2 single point, with a search for lower electronic states, 4 runs (126 to 136 atoms): 131 to 997 s each on 16 vCPUs (AMD EPYC, Intel Xeon).", "RPBE single point, with a search for lower electronic states, 4 runs (126 to 136 atoms): 143 to 585 s each on 16 vCPUs (AMD EPYC, Intel Xeon).", "HSE06-D3(BJ) single point, with a search for lower electronic states, 2 runs (126 atoms): 31 to 32 s each on one H200.", "ωB97M-V single point, with a search for lower electronic states, 3 runs (126 atoms): 95 to 102 s each on one H200.", "rev-vdW-DF2 single points on 4 structures in the DFT code, with a search for lower electronic states, 2 runs (136 atoms): 861 to 3,439 s each on 16 vCPUs (AMD EPYC, Intel Xeon).", "RPBE single points on 4 structures in the DFT code, with a search for lower electronic states, 2 runs (136 atoms): 572 to 720 s each on 16 vCPUs (AMD EPYC).", "HSE06-D3(BJ) single points on 4 structures in the DFT code, with a search for lower electronic states (136 atoms): 136 s on one H200.", "ωB97M-V single points on 4 structures in the DFT code, with a search for lower electronic states (136 atoms): 457 s on one H200.", "r²SCAN+rVV10 force constants by finite differences in the DFT code, 10 runs (126 to 136 atoms): 3,505 to 9,580 s each on 16 vCPUs (AMD EPYC, AMD EPYC 9755, Intel Xeon).", "r²SCAN+rVV10 force constants by finite differences in the DFT code, 3 runs (10 atoms): 108 to 502 s each on 8 vCPUs (AMD EPYC, Intel Xeon).", "HSE06-D3(BJ) single points on 4 structures in the DFT code, with a search for lower electronic states (136 atoms): 177 s on one H100.", "ωB97M-V single points on 4 structures in the DFT code, with a search for lower electronic states (136 atoms): 476 s on one H100.", "search for bound states with the learned potential PET-MAD and D3(BJ) (136 atoms): 469 s on 16 vCPUs (AMD EPYC).", "HSE06-D3(BJ) single point, with a search for lower electronic states, 2 runs (126 to 136 atoms): 37 to 43 s each on one H100.", "ωB97M-V single point, with a search for lower electronic states (136 atoms): 134 s on one H100.", "search for low forms with the learned potential PET-MAD and D3(BJ) (126 atoms): 1,019 s on 16 vCPUs (AMD EPYC).", "r²SCAN+rVV10 relaxation of a molecule in the DFT code, with the learned potential OrbMol-v2 choosing the steps, 2 runs (10 atoms): 19 to 28 s each on 16 vCPUs (AMD EPYC).", "a run of the DFT code that needed more memory, 2 runs (10 atoms): 33 to 49 s each on 8 vCPUs (AMD EPYC).", "ωB97M-V single point of a molecule in the DFT code, with a search for lower electronic states, 2 runs (10 atoms): 17 to 19 s each on one H200."]}